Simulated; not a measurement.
{"material": "amorphous Ho₀.₆Ge₀.₄O₁.₇ on 4H-SiC", "family": "amorphous insulators on GaN and silicon carbide", "design": {"channel": "4H-SiC", "host": "Ho", "guest": "Ge", "share": 0.4, "nitrogen": 0}, "what": "one periodic stack of amorphous Ho₀.₆Ge₀.₄O₁.₇ and 4H-SiC(0001), with two interfaces", "formula": "Ho22C120Ge15H24O75Si120", "method": "Quenched from the melt with the learned potential PET-MAD, and partly relaxed in r²SCAN (our DFT code) with the channel's inner planes held. The barriers use this stack's line-up, HSE06 edges for the channel, and dielectric-dependent PBE0 edges for the vibrating glass. The channel is two mirrored halves, whose backs are capped with hydrogen and face each other across a gap.", "check_against_measurements": {"summary": "Barriers for holes were compared with 18 photoemission values from three groups, mostly of simple oxides on GaN. A change of insulator within one group's values was 0.63 eV off, against 1.03 eV for predicting no change, but among the metal oxides alone it was hardly better than predicting no change. Barriers for electrons failed the same check (1.6 eV off, no better than no change), and oxynitrides, the interface's own dipole and the other properties are unchecked.", "properties": {"barrier for holes": {"bar": "missed, with an error in a change of 0.63 eV, where 0.5 was allowed and predicting no change gives 1.03", "least_change_taken_as_resolved": "0.65 eV"}}, "failed": {"barrier for electrons": "an error in a change of 1.63 eV, against a bar of 0.50 and 1.60 for predicting no change"}}, "known_limit": "Against 12 measured cases on GaN and SiC, ten of this method's conduction edges were within about 0.8 eV, as often high as low. MgO's was about 3 eV too low, and that of an oxide of Al and Ti 1.5 eV too high. So a change in the barrier for electrons between insulators was no better than predicting none. Where our DFT code holds a lanthanide's 4f shell in the core, it uses pslibrary's PAW files with an added f projector. That projector was set by agreement with VASP, so a repeat in VASP isn't wholly independent.", "caveats": ["The learned potential treated Ho as Y. DFT has Ho with its 4f shell in the core, so the edges leave out any 4f levels.", "By our own rule, a cell is partly crystallised if its cations' strongest Bragg peak is over half a perfect crystal's. Glassy ones have 0.15 to 0.4 of it, and some lie between.", "The hybrid's gaps of these glasses can miss those of real films by about 2 eV either way. Silica's is 9.9 eV against a measured 8.9 (Afanas'ev and Stesmans, 2000), and MgO's barriers on GaN are 2.3 eV for holes and 0.1 for electrons, against a measured 1.2 and 2.8 (Supardan and colleagues, 2019)."], "quench_ps": 13.8, "partly_crystallised": false, "strongest_bragg_peak_of_the_cations": 0.202, "barriers_ev": {"electrons": 0.624, "holes": 1.895}, "r2scan_gap_at_one_k_point_ev": 0.02, "largest_force_left_ev_angstrom": 0.114, "structure_from_learned_potential": {"lattice_angstrom": [[9.228, 5.328, 0.0], [-9.228, 5.328, 0.0], [0.0, 0.0, 46.274]], "sites_fractional": [["Si", 0.0035, 0.5049, 0.5916], ["Si", 0.1737, 0.8422, 0.5918], ["Si", 0.9995, 0.9994, 0.5942], ["Si", 0.1643, 0.3338, 0.5927], ["Si", 0.3325, 0.6694, 0.5921], ["Si", 0.3343, 0.1717, 0.5933], ["Si", 0.5024, 0.5046, 0.5904], ["Si", 0.6669, 0.8364, 0.5921], ["Si", 0.5009, 0.0041, 0.5932], ["Si", 0.6716, 0.333, 0.5937], ["Si", 0.8274, 0.666, 0.5899], ["Si", 0.8322, 0.1662, 0.5927], ["C", 0.1686, 0.6715, 0.5782], ["C", 0.3365, 0.0069, 0.5781], ["C", 0.1653, 0.1668, 0.5793], ["C", 0.3329, 0.5015, 0.5785], ["C", 0.5002, 0.8355, 0.5792], ["C", 0.5043, 0.3366, 0.5795], ["C", 0.6654, 0.6706, 0.577], ["C", 0.8344, 0.0003, 0.5788], ["C", 0.6677, 0.1681, 0.5785], ["C", 0.8343, 0.5012, 0.5788], ["C", 1.0, 0.8333, 0.5791], ["C", 0.9992, 0.3356, 0.5788], ["Si", 0.1671, 0.6676, 0.5377], ["Si", 0.334, 0.0015, 0.538], ["Si", 0.166, 0.1662, 0.5385], ["Si", 0.3329, 0.5001, 0.5379], ["Si", 0.5001, 0.8339, 0.5382], ["Si", 0.5007, 0.3332, 0.5383], ["Si", 0.6663, 0.6677, 0.537], ["Si", 0.8337, 0.0001, 0.5382], ["Si", 0.6666, 0.1669, 0.5382], ["Si", 0.8333, 0.4995, 0.5379], ["Si", 0.0003, 0.8339, 0.5381], ["Si", 0.9996, 0.3334, 0.5381], ["C", 0.1667, 0.5, 0.5243], ["C", 0.3333, 0.8333, 0.5243], ["C", 0.1667, 1.0, 0.5243], ["C", 0.3333, 0.3333, 0.5243], ["C", 0.5, 0.6667, 0.5243], ["C", 0.5, 0.1667, 0.5243], ["C", 0.6667, 0.5, 0.5243], ["C", 0.8333, 0.8333, 0.5243], ["C", 0.6667, 1.0, 0.5243], ["C", 0.8333, 0.3333, 0.5243], ["C", 0.0, 0.6667, 0.5243], ["C", 0.0, 0.1667, 0.5243], ["Si", 0.1667, 0.5, 0.4834], ["Si", 0.3333, 0.8333, 0.4834], ["Si", 0.1667, 1.0, 0.4834], ["Si", 0.3333, 0.3333, 0.4834], ["Si", 0.5, 0.6667, 0.4834], ["Si", 0.5, 0.1667, 0.4834], ["Si", 0.6667, 0.5, 0.4834], ["Si", 0.8333, 0.8333, 0.4834], ["Si", 0.6667, 1.0, 0.4834], ["Si", 0.8333, 0.3333, 0.4834], ["Si", 0.0, 0.6667, 0.4834], ["Si", 0.0, 0.1667, 0.4834], ["C", 0.1667, 0.6667, 0.4698], ["C", 0.3333, 0.0, 0.4698], ["C", 0.1667, 0.1667, 0.4698], ["C", 0.3333, 0.5, 0.4698], ["C", 0.5, 0.8333, 0.4698], ["C", 0.5, 0.3333, 0.4698], ["C", 0.6667, 0.6667, 0.4698], ["C", 0.8333, 0.0, 0.4698], ["C", 0.6667, 0.1667, 0.4698], ["C", 0.8333, 0.5, 0.4698], ["C", 0.0, 0.8333, 0.4698], ["C", 0.0, 0.3333, 0.4698], ["Si", 0.1667, 0.6667, 0.429], ["Si", 0.3333, 0.0, 0.429], ["Si", 0.1667, 0.1667, 0.429], ["Si", 0.3333, 0.5, 0.429], ["Si", 0.5, 0.8333, 0.429], ["Si", 0.5, 0.3333, 0.429], ["Si", 0.6667, 0.6667, 0.429], ["Si", 0.8333, 0.0, 0.429], ["Si", 0.6667, 0.1667, 0.429], ["Si", 0.8333, 0.5, 0.429], ["Si", 0.0, 0.8333, 0.429], ["Si", 0.0, 0.3333, 0.429], ["C", 1.0, 0.5, 0.4155], ["C", 0.1667, 0.8333, 0.4155], ["C", 0.0, 0.0, 0.4155], ["C", 0.1667, 0.3333, 0.4155], ["C", 0.3333, 0.6667, 0.4155], ["C", 0.3333, 0.1667, 0.4155], ["C", 0.5, 0.5, 0.4155], ["C", 0.6667, 0.8333, 0.4155], ["C", 0.5, 1.0, 0.4155], ["C", 0.6667, 0.3333, 0.4155], ["C", 0.8333, 0.6667, 0.4155], ["C", 0.8333, 0.1667, 0.4155], ["Si", 1.0, 0.5, 0.3746], ["Si", 0.1667, 0.8333, 0.3746], ["Si", 0.0, 0.0, 0.3746], ["Si", 0.1667, 0.3333, 0.3746], ["Si", 0.3333, 0.6667, 0.3746], ["Si", 0.3333, 0.1667, 0.3746], ["Si", 0.5, 0.5, 0.3746], ["Si", 0.6667, 0.8333, 0.3746], ["Si", 0.5, 1.0, 0.3746], ["Si", 0.6667, 0.3333, 0.3746], ["Si", 0.8333, 0.6667, 0.3746], ["Si", 0.8333, 0.1667, 0.3746], ["C", 0.1667, 0.6667, 0.3609], ["C", 0.3333, 0.0, 0.3609], ["C", 0.1667, 0.1667, 0.3609], ["C", 0.3333, 0.5, 0.3609], ["C", 0.5, 0.8333, 0.3609], ["C", 0.5, 0.3333, 0.3609], ["C", 0.6667, 0.6667, 0.3609], ["C", 0.8333, 0.0, 0.3609], ["C", 0.6667, 0.1667, 0.3609], ["C", 0.8333, 0.5, 0.3609], ["C", 0.0, 0.8333, 0.3609], ["C", 0.0, 0.3333, 0.3609], ["H", 0.1667, 0.6667, 0.3378], ["H", 0.3333, 0.0, 0.3378], ["H", 0.1667, 0.1667, 0.3378], ["H", 0.3333, 0.5, 0.3378], ["H", 0.5, 0.8333, 0.3378], ["H", 0.5, 0.3333, 0.3378], ["H", 0.6667, 0.6667, 0.3378], ["H", 0.8333, 0.0, 0.3378], ["H", 0.6667, 0.1667, 0.3378], ["H", 0.8333, 0.5, 0.3378], ["H", 0.0, 0.8333, 0.3378], ["H", 0.0, 0.3333, 0.3378], ["Si", 0.9953, 0.4996, 0.9988], ["Si", 0.1679, 0.8375, 0.9987], ["Si", 0.0048, 0.0036, 0.0022], ["Si", 0.1718, 0.3348, 0.9992], ["Si", 0.3264, 0.6605, 0.0002], ["Si", 0.3354, 0.1677, 0.0014], ["Si", 0.5031, 0.5033, 0.0005], ["Si", 0.665, 0.8311, 1.0], ["Si", 0.5005, 0.9972, 0.9981], ["Si", 0.6668, 0.3288, 0.9997], ["Si", 0.8332, 0.67, 0.9992], ["Si", 0.8363, 0.1642, 0.998], ["C", 0.1624, 0.6681, 0.013], ["C", 0.3355, 0.9998, 0.0135], ["C", 0.1698, 0.1691, 0.0149], ["C", 0.3341, 0.4994, 0.0145], ["C", 0.4973, 0.8307, 0.0133], ["C", 0.502, 0.3336, 0.0138], ["C", 0.6684, 0.6688, 0.0144], ["C", 0.8342, 0.9988, 0.0136], ["C", 0.6682, 0.1627, 0.0129], ["C", 0.8305, 0.4999, 0.0135], ["C", 0.0021, 0.8349, 0.0139], ["C", 0.0015, 0.3338, 0.0126], ["Si", 0.1655, 0.6671, 0.0538], ["Si", 0.3338, 0.9995, 0.0541], ["Si", 0.1674, 0.1676, 0.0548], ["Si", 0.3333, 0.4998, 0.0544], ["Si", 0.4995, 0.8329, 0.0539], ["Si", 0.5006, 0.3335, 0.0543], ["Si", 0.667, 0.6671, 0.0544], ["Si", 0.8332, 0.9999, 0.0542], ["Si", 0.6671, 0.1658, 0.0537], ["Si", 0.8327, 0.4999, 0.0539], ["Si", 0.0005, 0.8331, 0.0543], ["Si", 0.0002, 0.3335, 0.0535], ["C", 0.1667, 0.5, 0.0679], ["C", 0.3333, 0.8333, 0.0679], ["C", 0.1667, 1.0, 0.0679], ["C", 0.3333, 0.3333, 0.0679], ["C", 0.5, 0.6667, 0.0679], ["C", 0.5, 0.1667, 0.0679], ["C", 0.6667, 0.5, 0.0679], ["C", 0.8333, 0.8333, 0.0679], ["C", 0.6667, 1.0, 0.0679], ["C", 0.8333, 0.3333, 0.0679], ["C", 0.0, 0.6667, 0.0679], ["C", 0.0, 0.1667, 0.0679], ["Si", 0.1667, 0.5, 0.1088], ["Si", 0.3333, 0.8333, 0.1088], ["Si", 0.1667, 1.0, 0.1088], ["Si", 0.3333, 0.3333, 0.1088], ["Si", 0.5, 0.6667, 0.1088], ["Si", 0.5, 0.1667, 0.1088], ["Si", 0.6667, 0.5, 0.1088], ["Si", 0.8333, 0.8333, 0.1088], ["Si", 0.6667, 1.0, 0.1088], ["Si", 0.8333, 0.3333, 0.1088], ["Si", 0.0, 0.6667, 0.1088], ["Si", 0.0, 0.1667, 0.1088], ["C", 0.1667, 0.6667, 0.1225], ["C", 0.3333, 0.0, 0.1225], ["C", 0.1667, 0.1667, 0.1225], ["C", 0.3333, 0.5, 0.1225], ["C", 0.5, 0.8333, 0.1225], ["C", 0.5, 0.3333, 0.1225], ["C", 0.6667, 0.6667, 0.1225], ["C", 0.8333, 0.0, 0.1225], ["C", 0.6667, 0.1667, 0.1225], ["C", 0.8333, 0.5, 0.1225], ["C", 0.0, 0.8333, 0.1225], ["C", 0.0, 0.3333, 0.1225], ["Si", 0.1667, 0.6667, 0.1632], ["Si", 0.3333, 0.0, 0.1632], ["Si", 0.1667, 0.1667, 0.1632], ["Si", 0.3333, 0.5, 0.1632], ["Si", 0.5, 0.8333, 0.1632], ["Si", 0.5, 0.3333, 0.1632], ["Si", 0.6667, 0.6667, 0.1632], ["Si", 0.8333, 0.0, 0.1632], ["Si", 0.6667, 0.1667, 0.1632], ["Si", 0.8333, 0.5, 0.1632], ["Si", 0.0, 0.8333, 0.1632], ["Si", 0.0, 0.3333, 0.1632], ["C", 1.0, 0.5, 0.1767], ["C", 0.1667, 0.8333, 0.1767], ["C", 0.0, 0.0, 0.1767], ["C", 0.1667, 0.3333, 0.1767], ["C", 0.3333, 0.6667, 0.1767], ["C", 0.3333, 0.1667, 0.1767], ["C", 0.5, 0.5, 0.1767], ["C", 0.6667, 0.8333, 0.1767], ["C", 0.5, 1.0, 0.1767], ["C", 0.6667, 0.3333, 0.1767], ["C", 0.8333, 0.6667, 0.1767], ["C", 0.8333, 0.1667, 0.1767], ["Si", 1.0, 0.5, 0.2176], ["Si", 0.1667, 0.8333, 0.2176], ["Si", 0.0, 0.0, 0.2176], ["Si", 0.1667, 0.3333, 0.2176], ["Si", 0.3333, 0.6667, 0.2176], ["Si", 0.3333, 0.1667, 0.2176], ["Si", 0.5, 0.5, 0.2176], ["Si", 0.6667, 0.8333, 0.2176], ["Si", 0.5, 1.0, 0.2176], ["Si", 0.6667, 0.3333, 0.2176], ["Si", 0.8333, 0.6667, 0.2176], ["Si", 0.8333, 0.1667, 0.2176], ["C", 0.1667, 0.6667, 0.2313], ["C", 0.3333, 0.0, 0.2313], ["C", 0.1667, 0.1667, 0.2313], ["C", 0.3333, 0.5, 0.2313], ["C", 0.5, 0.8333, 0.2313], ["C", 0.5, 0.3333, 0.2313], ["C", 0.6667, 0.6667, 0.2313], ["C", 0.8333, 0.0, 0.2313], ["C", 0.6667, 0.1667, 0.2313], ["C", 0.8333, 0.5, 0.2313], ["C", 0.0, 0.8333, 0.2313], ["C", 0.0, 0.3333, 0.2313], ["H", 0.1667, 0.6667, 0.2544], ["H", 0.3333, 0.0, 0.2544], ["H", 0.1667, 0.1667, 0.2544], ["H", 0.3333, 0.5, 0.2544], ["H", 0.5, 0.8333, 0.2544], ["H", 0.5, 0.3333, 0.2544], ["H", 0.6667, 0.6667, 0.2544], ["H", 0.8333, 0.0, 0.2544], ["H", 0.6667, 0.1667, 0.2544], ["H", 0.8333, 0.5, 0.2544], ["H", 0.0, 0.8333, 0.2544], ["H", 0.0, 0.3333, 0.2544], ["Ho", 0.0139, 0.342, 0.9351], ["Ho", 0.4681, 0.7753, 0.9366], ["O", 0.6856, 0.3324, 0.6289], ["O", 0.4231, 0.8922, 0.6951], ["Ho", 0.8419, 0.9618, 0.9332], ["O", 0.515, 0.5224, 0.6261], ["O", 0.1422, 0.6018, 0.7944], ["O", 0.2226, 0.0445, 0.8598], ["Ho", 0.7913, 0.5016, 0.936], ["Ho", 0.3911, 0.069, 0.7741], ["Ho", 0.8457, 0.3109, 0.867], ["O", 0.6937, 0.9023, 0.7919], ["Ho", 0.0082, 0.6737, 0.8148], ["Ge", 0.5639, 0.9548, 0.8824], ["Ge", 0.5874, 0.0462, 0.7051], ["O", 0.0222, 0.0172, 0.9666], ["O", 0.0723, 0.1661, 0.6924], ["O", 0.0229, 0.9126, 0.9167], ["Ho", 0.3719, 0.0408, 0.6588], ["O", 0.1457, 0.9101, 0.7999], ["O", 0.6144, 0.188, 0.6802], ["O", 0.6621, 0.8347, 0.9649], ["O", 0.3253, 0.3622, 0.8622], ["O", 0.7732, 0.1253, 0.8297], ["Ge", 0.4021, 0.3132, 0.719], ["O", 0.1924, 0.377, 0.905], ["O", 0.9786, 0.1644, 0.7836], ["O", 0.9126, 0.3248, 0.6757], ["O", 0.4436, 0.5975, 0.9082], ["O", 0.4963, 0.991, 0.9629], ["O", 0.9765, 0.4916, 0.9641], ["O", 0.5711, 0.1117, 0.739], ["Ho", 0.386, 0.3902, 0.9309], ["O", 0.0118, 0.5213, 0.6275], ["O", 0.3072, 0.1983, 0.8085], ["O", 0.2815, 0.1105, 0.9159], ["O", 0.8278, 0.154, 0.6271], ["O", 0.5103, 0.5116, 0.9662], ["O", 0.575, 0.3727, 0.917], ["Ge", 0.4071, 0.3637, 0.8298], ["O", 0.1917, 0.5915, 0.7316], ["Ho", 0.1153, 0.7438, 0.7192], ["Ge", 0.7699, 0.3477, 0.6631], ["Ge", 0.2589, 0.6827, 0.7667], ["O", 0.5438, 0.5955, 0.6779], ["O", 0.724, 0.0011, 0.7027], ["O", 0.7668, 0.6019, 0.7985], ["Ho", 0.8243, 0.0253, 0.7499], ["O", 0.4952, 0.0063, 0.6275], ["O", 0.1657, 0.3406, 0.6274], ["O", 0.8989, 0.5914, 0.7338], ["Ho", 0.5118, 0.1556, 0.9283], ["O", 0.5495, 0.8682, 0.8492], ["O", 0.7931, 0.5134, 0.6756], ["Ge", 0.1641, 0.0371, 0.8245], ["O", 0.6317, 0.1413, 0.8859], ["O", 0.6222, 0.2976, 0.7839], ["O", 0.3802, 0.2368, 0.6847], ["Ho", 0.0737, 0.3673, 0.7108], ["O", 0.9337, 0.1474, 0.9055], ["Ge", 0.662, 0.6788, 0.6474], ["Ho", 0.8685, 0.0491, 0.661], ["O", 0.6475, 0.7302, 0.7362], ["O", 0.0323, 0.2942, 0.8477], ["O", 0.8123, 0.7971, 0.6725], ["O", 0.0057, 0.0439, 0.835], ["O", 0.5809, 0.4097, 0.7301], ["O", 0.8, 0.6581, 0.6252], ["Ho", 0.1137, 0.174, 0.8798], ["O", 0.5689, 0.3692, 0.8401], ["O", 0.3249, 0.4239, 0.7189], ["O", 0.1713, 0.8612, 0.9629], ["O", 0.2652, 0.8461, 0.755], ["O", 0.6677, 0.828, 0.6283], ["O", 0.328, 0.1622, 0.9659], ["Ho", 0.7421, 0.6324, 0.7104], ["O", 0.8484, 0.1538, 0.9631], ["O", 0.1428, 0.9342, 0.6896], ["O", 0.9913, 0.9834, 0.6294], ["Ge", 0.1154, 0.0518, 0.7126], ["O", 0.0546, 0.72, 0.8578], ["Ho", 0.3364, 0.3773, 0.6569], ["O", 0.8487, 0.4358, 0.8283], ["Ge", 0.3068, 0.5329, 0.879], ["O", 0.8856, 0.2547, 0.7381], ["O", 0.8365, 0.6805, 0.9647], ["O", 0.3061, 0.6452, 0.9661], ["Ge", 0.6159, 0.9682, 0.8169], ["O", 0.9031, 0.427, 0.9066], ["Ge", 0.1609, 0.0074, 0.9453], ["Ho", 0.7525, 0.3517, 0.7445], ["O", 0.3386, 0.1859, 0.6284], ["O", 0.1859, 0.86, 0.6269], ["Ge", 0.9547, 0.1691, 0.8195], ["O", 0.4409, 0.5002, 0.8064], ["O", 0.2368, 0.5093, 0.6756], ["O", 0.3953, 0.891, 0.9016], ["O", 0.6543, 0.9013, 0.9061], ["Ge", 0.695, 0.423, 0.8121], ["Ho", 0.1754, 0.8677, 0.8882], ["Ho", 0.4358, 0.6734, 0.7128], ["O", 0.1218, 0.6812, 0.6742], ["Ge", 0.1676, 0.5816, 0.6505], ["O", 0.9669, 0.941, 0.7338], ["Ho", 0.9924, 0.771, 0.6529], ["Ho", 0.6022, 0.6703, 0.7817], ["O", 0.2729, 0.1456, 0.737], ["O", 0.4274, 0.7019, 0.7624], ["O", 0.1824, 0.333, 0.9644], ["O", 0.4788, 0.9893, 0.8039], ["O", 0.3206, 0.6684, 0.6276], ["O", 0.6639, 0.3144, 0.9648]]}, "structure_after_r2scan": {"lattice_angstrom": [[9.228, 5.328, 0.0], [-9.228, 5.328, 0.0], [0.0, 0.0, 46.274]], "sites_fractional": [["Si", 0.0022, 0.5032, 0.5915], ["Si", 0.1706, 0.8389, 0.5922], ["Si", 0.9989, 0.9981, 0.5943], ["Si", 0.1648, 0.3349, 0.593], ["Si", 0.3308, 0.6665, 0.5927], ["Si", 0.3339, 0.1703, 0.5932], ["Si", 0.5018, 0.5023, 0.5904], ["Si", 0.666, 0.8332, 0.5927], ["Si", 0.5, 0.0021, 0.5936], ["Si", 0.6722, 0.3313, 0.5938], ["Si", 0.8271, 0.6642, 0.5898], ["Si", 0.8313, 0.163, 0.5937], ["C", 0.1674, 0.6694, 0.5783], ["C", 0.3342, 0.0038, 0.5785], ["C", 0.1644, 0.1664, 0.5796], ["C", 0.3325, 0.5, 0.5785], ["C", 0.499, 0.833, 0.5799], ["C", 0.5039, 0.3344, 0.5795], ["C", 0.6645, 0.6685, 0.5771], ["C", 0.8325, 0.9976, 0.5791], ["C", 0.6668, 0.1652, 0.5788], ["C", 0.8335, 0.4993, 0.5786], ["C", 0.9986, 0.8318, 0.579], ["C", 0.9976, 0.3329, 0.5793], ["Si", 0.1672, 0.6676, 0.5378], ["Si", 0.334, 0.0012, 0.5381], ["Si", 0.1662, 0.1666, 0.5386], ["Si", 0.3332, 0.5002, 0.5379], ["Si", 0.5002, 0.8336, 0.5385], ["Si", 0.5011, 0.3331, 0.5384], ["Si", 0.6664, 0.6678, 0.5371], ["Si", 0.8335, 0.9998, 0.5384], ["Si", 0.6669, 0.1666, 0.5384], ["Si", 0.8335, 0.4995, 0.5378], ["Si", 0.0003, 0.8338, 0.5381], ["Si", 0.9995, 0.3331, 0.5384], ["C", 0.1667, 0.5, 0.5243], ["C", 0.3333, 0.8333, 0.5243], ["C", 0.1667, 1.0, 0.5243], ["C", 0.3333, 0.3333, 0.5243], ["C", 0.5, 0.6667, 0.5243], ["C", 0.5, 0.1667, 0.5243], ["C", 0.6667, 0.5, 0.5243], ["C", 0.8333, 0.8333, 0.5243], ["C", 0.6667, 1.0, 0.5243], ["C", 0.8333, 0.3333, 0.5243], ["C", 0.0, 0.6667, 0.5243], ["C", 0.0, 0.1667, 0.5243], ["Si", 0.1667, 0.5, 0.4834], ["Si", 0.3333, 0.8333, 0.4834], ["Si", 0.1667, 1.0, 0.4834], ["Si", 0.3333, 0.3333, 0.4834], ["Si", 0.5, 0.6667, 0.4834], ["Si", 0.5, 0.1667, 0.4834], ["Si", 0.6667, 0.5, 0.4834], ["Si", 0.8333, 0.8333, 0.4834], ["Si", 0.6667, 1.0, 0.4834], ["Si", 0.8333, 0.3333, 0.4834], ["Si", 0.0, 0.6667, 0.4834], ["Si", 0.0, 0.1667, 0.4834], ["C", 0.1667, 0.6667, 0.4698], ["C", 0.3333, 0.0, 0.4698], ["C", 0.1667, 0.1667, 0.4698], ["C", 0.3333, 0.5, 0.4698], ["C", 0.5, 0.8333, 0.4698], ["C", 0.5, 0.3333, 0.4698], ["C", 0.6667, 0.6667, 0.4698], ["C", 0.8333, 0.0, 0.4698], ["C", 0.6667, 0.1667, 0.4698], ["C", 0.8333, 0.5, 0.4698], ["C", 0.0, 0.8333, 0.4698], ["C", 0.0, 0.3333, 0.4698], ["Si", 0.1667, 0.6667, 0.429], ["Si", 0.3333, 0.0, 0.429], ["Si", 0.1667, 0.1667, 0.429], ["Si", 0.3333, 0.5, 0.429], ["Si", 0.5, 0.8333, 0.429], ["Si", 0.5, 0.3333, 0.429], ["Si", 0.6667, 0.6667, 0.429], ["Si", 0.8333, 0.0, 0.429], ["Si", 0.6667, 0.1667, 0.429], ["Si", 0.8333, 0.5, 0.429], ["Si", 0.0, 0.8333, 0.429], ["Si", 0.0, 0.3333, 0.429], ["C", 1.0, 0.5, 0.4155], ["C", 0.1667, 0.8333, 0.4155], ["C", 0.0, 0.0, 0.4155], ["C", 0.1667, 0.3333, 0.4155], ["C", 0.3333, 0.6667, 0.4155], ["C", 0.3333, 0.1667, 0.4155], ["C", 0.5, 0.5, 0.4155], ["C", 0.6667, 0.8333, 0.4155], ["C", 0.5, 1.0, 0.4155], ["C", 0.6667, 0.3333, 0.4155], ["C", 0.8333, 0.6667, 0.4155], ["C", 0.8333, 0.1667, 0.4155], ["Si", 1.0, 0.5, 0.3746], ["Si", 0.1667, 0.8333, 0.3746], ["Si", 0.0, 0.0, 0.3746], ["Si", 0.1667, 0.3333, 0.3746], ["Si", 0.3333, 0.6667, 0.3746], ["Si", 0.3333, 0.1667, 0.3746], ["Si", 0.5, 0.5, 0.3746], ["Si", 0.6667, 0.8333, 0.3746], ["Si", 0.5, 1.0, 0.3746], ["Si", 0.6667, 0.3333, 0.3746], ["Si", 0.8333, 0.6667, 0.3746], ["Si", 0.8333, 0.1667, 0.3746], ["C", 0.1667, 0.6667, 0.3609], ["C", 0.3333, 0.0, 0.3609], ["C", 0.1667, 0.1667, 0.3609], ["C", 0.3333, 0.5, 0.3609], ["C", 0.5, 0.8333, 0.3609], ["C", 0.5, 0.3333, 0.3609], ["C", 0.6667, 0.6667, 0.3609], ["C", 0.8333, 0.0, 0.3609], ["C", 0.6667, 0.1667, 0.3609], ["C", 0.8333, 0.5, 0.3609], ["C", 0.0, 0.8333, 0.3609], ["C", 0.0, 0.3333, 0.3609], ["H", 0.1667, 0.6667, 0.3378], ["H", 0.3333, 0.0, 0.3378], ["H", 0.1667, 0.1667, 0.3378], ["H", 0.3333, 0.5, 0.3378], ["H", 0.5, 0.8333, 0.3378], ["H", 0.5, 0.3333, 0.3378], ["H", 0.6667, 0.6667, 0.3378], ["H", 0.8333, 0.0, 0.3378], ["H", 0.6667, 0.1667, 0.3378], ["H", 0.8333, 0.5, 0.3378], ["H", 0.0, 0.8333, 0.3378], ["H", 0.0, 0.3333, 0.3378], ["Si", 0.9963, 0.4998, 0.9984], ["Si", 0.1672, 0.8372, 0.9985], ["Si", 0.0047, 0.0029, 0.0019], ["Si", 0.1715, 0.3351, 0.9992], ["Si", 0.3263, 0.6622, 0.9997], ["Si", 0.3338, 0.1687, 0.0012], ["Si", 0.5021, 0.5061, 0.9996], ["Si", 0.6673, 0.833, 0.9998], ["Si", 0.5012, 0.9971, 0.9977], ["Si", 0.6671, 0.3288, 0.9996], ["Si", 0.8337, 0.6689, 0.9986], ["Si", 0.8374, 0.1658, 0.998], ["C", 0.1615, 0.6677, 0.0128], ["C", 0.3349, 0.0001, 0.0129], ["C", 0.1682, 0.1683, 0.0149], ["C", 0.3329, 0.4997, 0.0143], ["C", 0.4973, 0.8299, 0.013], ["C", 0.5012, 0.3349, 0.013], ["C", 0.6679, 0.668, 0.0139], ["C", 0.8344, 0.9994, 0.0134], ["C", 0.6678, 0.1621, 0.0128], ["C", 0.8302, 0.4987, 0.0133], ["C", 0.0004, 0.8332, 0.0136], ["C", 0.001, 0.3337, 0.0126], ["Si", 0.1658, 0.6674, 0.0537], ["Si", 0.3341, 0.9999, 0.0538], ["Si", 0.1674, 0.1678, 0.0548], ["Si", 0.3336, 0.5003, 0.0543], ["Si", 0.4998, 0.8331, 0.0538], ["Si", 0.5007, 0.3343, 0.054], ["Si", 0.6674, 0.6673, 0.0542], ["Si", 0.8337, 0.0004, 0.0541], ["Si", 0.6674, 0.1659, 0.0536], ["Si", 0.8332, 0.5003, 0.0538], ["Si", 0.0004, 0.8331, 0.0542], ["Si", 0.0005, 0.3338, 0.0535], ["C", 0.1667, 0.5, 0.0679], ["C", 0.3333, 0.8333, 0.0679], ["C", 0.1667, 1.0, 0.0679], ["C", 0.3333, 0.3333, 0.0679], ["C", 0.5, 0.6667, 0.0679], ["C", 0.5, 0.1667, 0.0679], ["C", 0.6667, 0.5, 0.0679], ["C", 0.8333, 0.8333, 0.0679], ["C", 0.6667, 1.0, 0.0679], ["C", 0.8333, 0.3333, 0.0679], ["C", 0.0, 0.6667, 0.0679], ["C", 0.0, 0.1667, 0.0679], ["Si", 0.1667, 0.5, 0.1088], ["Si", 0.3333, 0.8333, 0.1088], ["Si", 0.1667, 1.0, 0.1088], ["Si", 0.3333, 0.3333, 0.1088], ["Si", 0.5, 0.6667, 0.1088], ["Si", 0.5, 0.1667, 0.1088], ["Si", 0.6667, 0.5, 0.1088], ["Si", 0.8333, 0.8333, 0.1088], ["Si", 0.6667, 1.0, 0.1088], ["Si", 0.8333, 0.3333, 0.1088], ["Si", 0.0, 0.6667, 0.1088], ["Si", 0.0, 0.1667, 0.1088], ["C", 0.1667, 0.6667, 0.1225], ["C", 0.3333, 0.0, 0.1225], ["C", 0.1667, 0.1667, 0.1225], ["C", 0.3333, 0.5, 0.1225], ["C", 0.5, 0.8333, 0.1225], ["C", 0.5, 0.3333, 0.1225], ["C", 0.6667, 0.6667, 0.1225], ["C", 0.8333, 0.0, 0.1225], ["C", 0.6667, 0.1667, 0.1225], ["C", 0.8333, 0.5, 0.1225], ["C", 0.0, 0.8333, 0.1225], ["C", 0.0, 0.3333, 0.1225], ["Si", 0.1667, 0.6667, 0.1632], ["Si", 0.3333, 0.0, 0.1632], ["Si", 0.1667, 0.1667, 0.1632], ["Si", 0.3333, 0.5, 0.1632], ["Si", 0.5, 0.8333, 0.1632], ["Si", 0.5, 0.3333, 0.1632], ["Si", 0.6667, 0.6667, 0.1632], ["Si", 0.8333, 0.0, 0.1632], ["Si", 0.6667, 0.1667, 0.1632], ["Si", 0.8333, 0.5, 0.1632], ["Si", 0.0, 0.8333, 0.1632], ["Si", 0.0, 0.3333, 0.1632], ["C", 1.0, 0.5, 0.1767], ["C", 0.1667, 0.8333, 0.1767], ["C", 0.0, 0.0, 0.1767], ["C", 0.1667, 0.3333, 0.1767], ["C", 0.3333, 0.6667, 0.1767], ["C", 0.3333, 0.1667, 0.1767], ["C", 0.5, 0.5, 0.1767], ["C", 0.6667, 0.8333, 0.1767], ["C", 0.5, 1.0, 0.1767], ["C", 0.6667, 0.3333, 0.1767], ["C", 0.8333, 0.6667, 0.1767], ["C", 0.8333, 0.1667, 0.1767], ["Si", 1.0, 0.5, 0.2176], ["Si", 0.1667, 0.8333, 0.2176], ["Si", 0.0, 0.0, 0.2176], ["Si", 0.1667, 0.3333, 0.2176], ["Si", 0.3333, 0.6667, 0.2176], ["Si", 0.3333, 0.1667, 0.2176], ["Si", 0.5, 0.5, 0.2176], ["Si", 0.6667, 0.8333, 0.2176], ["Si", 0.5, 1.0, 0.2176], ["Si", 0.6667, 0.3333, 0.2176], ["Si", 0.8333, 0.6667, 0.2176], ["Si", 0.8333, 0.1667, 0.2176], ["C", 0.1667, 0.6667, 0.2313], ["C", 0.3333, 0.0, 0.2313], ["C", 0.1667, 0.1667, 0.2313], ["C", 0.3333, 0.5, 0.2313], ["C", 0.5, 0.8333, 0.2313], ["C", 0.5, 0.3333, 0.2313], ["C", 0.6667, 0.6667, 0.2313], ["C", 0.8333, 0.0, 0.2313], ["C", 0.6667, 0.1667, 0.2313], ["C", 0.8333, 0.5, 0.2313], ["C", 0.0, 0.8333, 0.2313], ["C", 0.0, 0.3333, 0.2313], ["H", 0.1667, 0.6667, 0.2544], ["H", 0.3333, 0.0, 0.2544], ["H", 0.1667, 0.1667, 0.2544], ["H", 0.3333, 0.5, 0.2544], ["H", 0.5, 0.8333, 0.2544], ["H", 0.5, 0.3333, 0.2544], ["H", 0.6667, 0.6667, 0.2544], ["H", 0.8333, 0.0, 0.2544], ["H", 0.6667, 0.1667, 0.2544], ["H", 0.8333, 0.5, 0.2544], ["H", 0.0, 0.8333, 0.2544], ["H", 0.0, 0.3333, 0.2544], ["Ho", 0.0179, 0.342, 0.9351], ["Ho", 0.4757, 0.7459, 0.9365], ["O", 0.6895, 0.3285, 0.6288], ["O", 0.4089, 0.9017, 0.6934], ["Ho", 0.8459, 0.9746, 0.9337], ["O", 0.5134, 0.5169, 0.6261], ["O", 0.1353, 0.5804, 0.7952], ["O", 0.2207, 0.03, 0.8604], ["Ho", 0.7905, 0.4927, 0.9355], ["Ho", 0.391, 0.0439, 0.7739], ["Ho", 0.8431, 0.2776, 0.8696], ["O", 0.689, 0.8806, 0.7915], ["Ho", 0.005, 0.649, 0.8179], ["Ge", 0.5588, 0.9254, 0.8825], ["Ge", 0.5813, 0.0349, 0.7044], ["O", 0.0222, 0.013, 0.9664], ["O", 0.0617, 0.1414, 0.6925], ["O", 0.0354, 0.9461, 0.9146], ["Ho", 0.3542, 0.0191, 0.6581], ["O", 0.1424, 0.8809, 0.8013], ["O", 0.631, 0.1906, 0.6816], ["O", 0.6688, 0.8368, 0.9647], ["O", 0.3182, 0.3359, 0.8612], ["O", 0.77, 0.0998, 0.8309], ["Ge", 0.3981, 0.2841, 0.7186], ["O", 0.1928, 0.3498, 0.9055], ["O", 0.9668, 0.1519, 0.7829], ["O", 0.9324, 0.3327, 0.6738], ["O", 0.4432, 0.5729, 0.9066], ["O", 0.4998, 0.9889, 0.9626], ["O", 0.9772, 0.4887, 0.9636], ["O", 0.5705, 0.093, 0.7397], ["Ho", 0.3861, 0.3709, 0.932], ["O", 0.0098, 0.5194, 0.6274], ["O", 0.3028, 0.1708, 0.8078], ["O", 0.3035, 0.0817, 0.917], ["O", 0.8243, 0.1452, 0.6282], ["O", 0.5023, 0.5206, 0.965], ["O", 0.5739, 0.3621, 0.9175], ["Ge", 0.4035, 0.3361, 0.8287], ["O", 0.1921, 0.5668, 0.7323], ["Ho", 0.1222, 0.7223, 0.7188], ["Ge", 0.7786, 0.3406, 0.6623], ["Ge", 0.2559, 0.6574, 0.768], ["O", 0.5452, 0.575, 0.6783], ["O", 0.7056, 0.9725, 0.7023], ["O", 0.7677, 0.578, 0.8004], ["Ho", 0.8133, 0.0111, 0.7496], ["O", 0.4921, 0.0036, 0.6279], ["O", 0.1695, 0.3518, 0.6279], ["O", 0.9009, 0.5722, 0.7323], ["Ho", 0.528, 0.1469, 0.928], ["O", 0.5468, 0.8414, 0.8492], ["O", 0.8027, 0.509, 0.674], ["Ge", 0.161, 0.0116, 0.8249], ["O", 0.6235, 0.1123, 0.8859], ["O", 0.6313, 0.277, 0.7844], ["O", 0.3726, 0.2135, 0.6837], ["Ho", 0.073, 0.3468, 0.7101], ["O", 0.9214, 0.1513, 0.9033], ["Ge", 0.6628, 0.6677, 0.6478], ["Ho", 0.8598, 0.0242, 0.6605], ["O", 0.6369, 0.6919, 0.7372], ["O", 0.0304, 0.2717, 0.8478], ["O", 0.8124, 0.7804, 0.6729], ["O", 0.0031, 0.0233, 0.8339], ["O", 0.5795, 0.3833, 0.7284], ["O", 0.8003, 0.6522, 0.625], ["Ho", 0.1, 0.149, 0.8791], ["O", 0.5618, 0.3386, 0.84], ["O", 0.3221, 0.3963, 0.7197], ["O", 0.1672, 0.8576, 0.9626], ["O", 0.2696, 0.8233, 0.7553], ["O", 0.6682, 0.8204, 0.6292], ["O", 0.3222, 0.1668, 0.9656], ["Ho", 0.7424, 0.6125, 0.7102], ["O", 0.8524, 0.1576, 0.9627], ["O", 0.1222, 0.9021, 0.6908], ["O", 0.9891, 0.9837, 0.6292], ["Ge", 0.1013, 0.0256, 0.7133], ["O", 0.0573, 0.7136, 0.8602], ["Ho", 0.3417, 0.3651, 0.6565], ["O", 0.8475, 0.4128, 0.8319], ["Ge", 0.3047, 0.4967, 0.8785], ["O", 0.8799, 0.2339, 0.7355], ["O", 0.834, 0.671, 0.9639], ["O", 0.3039, 0.6482, 0.9655], ["Ge", 0.6133, 0.9451, 0.8172], ["O", 0.8959, 0.4108, 0.9071], ["Ge", 0.1669, 0.0079, 0.9452], ["Ho", 0.7514, 0.3335, 0.7443], ["O", 0.3363, 0.1821, 0.6282], ["O", 0.1758, 0.8525, 0.6274], ["Ge", 0.9511, 0.1493, 0.8191], ["O", 0.4401, 0.4752, 0.8059], ["O", 0.2439, 0.4917, 0.6766], ["O", 0.3903, 0.8513, 0.9012], ["O", 0.6583, 0.8805, 0.9059], ["Ge", 0.6973, 0.3977, 0.8136], ["Ho", 0.1869, 0.8623, 0.8897], ["Ho", 0.4302, 0.6348, 0.7153], ["O", 0.1266, 0.6584, 0.6745], ["Ge", 0.1626, 0.5492, 0.6505], ["O", 0.953, 0.9275, 0.7353], ["Ho", 0.9861, 0.7337, 0.6545], ["Ho", 0.6057, 0.6494, 0.7829], ["O", 0.2667, 0.1168, 0.7363], ["O", 0.4227, 0.6712, 0.7641], ["O", 0.1813, 0.3324, 0.9643], ["O", 0.4772, 0.9687, 0.8046], ["O", 0.3151, 0.6589, 0.628], ["O", 0.6654, 0.3125, 0.9647]]}, "definitions": "The barrier for holes is the channel's valence edge less the insulator's, and that for electrons is the insulator's conduction edge less the channel's. By our own rule, the glass's valence edge passes over one filled level for every 20 anions, which in oxides usually puts it 0.2 to 0.7 eV under the highest, and with nitrogen can put it further. Its conduction edge passes over up to as many empty levels that are spread over fewer than ten atoms.", "run_times": ["r²SCAN and HSE06 on the channel's crystal in our DFT code (8 atoms): 8 s on 16 vCPUs (Intel Xeon).", "melt, quench and vibrations of the glass with PET-MAD, 6 runs (108 atoms): 1,065 to 2,475 s each on 4 vCPUs (AMD EPYC, Intel Xeon).", "r²SCAN relaxation of the glass in our DFT code, 6 runs (108 atoms): 215 to 814 s each on 16 vCPUs (Intel Xeon).", "levels of the glass in our DFT code, once with HSE06 and twice with dielectric-dependent PBE0, 6 runs (108 atoms): 336 to 1,143 s each on 16 vCPUs (AMD EPYC, Intel Xeon).", "melt and quench of the insulator on the channel with PET-MAD, 10 runs (280 atoms): 883 to 1,682 s each on 16 vCPUs (AMD EPYC, Intel Xeon).", "r²SCAN relaxation of the stack in our DFT code, 10 runs (376 atoms): 383 to 910 s each on 16 vCPUs (Intel Xeon)."]}